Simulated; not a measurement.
{"formula": "K3NaFeCl6", "space_group": "C2/c", "property": "altermagnetism and spin splitting", "method": {"name": "r²SCAN+U+rVV10 (U = 2.5 eV on Fe)", "program": "dft", "known_error": "Its classing of a given order agreed with a second analysis for all 137 antiferromagnets in our tests, and r²SCAN overstated the largest splitting by 40% in the one metal that we set against photoemission (Yang et al., arXiv:2405.12575)."}, "notes": ["These values belong to the calculated collinear order, which may well not be the real one, and another order would have others.", "A mean splitting is over a k-mesh with points where symmetry allows no splitting, which in our tests made it typically 5% too low, and can hide most of a small one.", "The remaining notes are on the crystal's structure and ground state.", "The crystal's structure is within 0.1 Å of space group R-3c.", "In our tests on five chlorides and bromides, the gap in r²SCAN with a U was up to 1.5 eV too narrow.", "r²SCAN+U+rVV10 can choose the wrong magnetic order, or give one to a crystal that really has none.", "With a U, an order of the d orbitals can distort a crystal far more than it really does."], "caution": "Some of these results are doubtful; see the notes after them.", "values": {"is_altermagnet": true, "largest_spin_moment_within_a_sphere_μB": 3.62, "wave_type": "d", "mean_splitting_in_the_top_1_eV_of_filled_states_eV": 0.016, "mean_splitting_in_the_bottom_1_eV_of_empty_states_eV": 0.003, "largest_splitting_in_those_filled_states_eV": 0.061, "is_clearly_below_other_sorts_of_order": false, "best_other_order_less_best_altermagnet_meV_per_magnetic_atom": -0.2}, "structure": {"cell": {"a": 11.337, "b": 11.904, "c": 8.281, "beta": 93.09}, "sites": [["K", "4e", 0, 0.1283, 0.25], ["K", "8f", 0.1914, 0.4383, 0.3727], ["Na", "4e", 0, 0.7489, 0.25], ["Fe", "4c", 0.25, 0.25, 0], ["Cl", "8f", 0.0661, 0.3555, 0.0464], ["Cl", "8f", 0.1263, 0.083, 0.9188], ["Cl", "8f", 0.2314, 0.314, 0.7084]], "relaxed_in": "r²SCAN+U+rVV10 (U = 2.5 eV on Fe)", "starting_structure": "a measured one from the Crystallography Open Database"}, "ground_state": {"method": "r²SCAN+U+rVV10", "program": "dft", "energy_above_hull_meV_per_atom": 0, "magnetic_order": "antiferromagnetic", "kind_of_order_is_decided_in_this_method": false}, "notes_on_the_results": {"notes": ["In the calculated order, spins are opposed in all of the Fe–Fe pairs at 6.84 Å and in all at 7.20 Å. The real crystal's pattern can be another.", "It is an altermagnet, of d-wave type. No translation or inversion takes one spin's atoms to the other's, but a twofold rotation does. So the two spins' bands are split, with a sign that changes across two surfaces through Γ. Of the orders that were searched, the best that isn't an altermagnet lies within 0.5 meV per Fe of it, which is too close to rank. That compares the best order of each sort on the structure and k-points of the search's rougher runs, and so leaves out what each gains by relaxing. An order that alternates from cell to cell is no altermagnet. For each of the 5 distinct ways to double the cell, the one that is most like this order was also run, with no atom moved from this order's own relaxed structure. The lowest of those, which alternates across the (021) planes, lies within 0.5 meV per Fe of it, which is too close to rank. The energy that is given for the best other order counts the lowest of the doubled cells too.", "The splittings leave out spin–orbit coupling, and are between each band and the same band of the other spin at its k-point. The largest splitting found in the top 1 eV of the filled states is 0.061 eV, between −0.83 and −0.77 eV from the valence top, at a point near k = (0.5, 0.33, 0). Bands are paired in order of energy, which understates a splitting where they cross. Here k is in the reciprocal axes of the conventional cell.", "Its class and wave type belong to the distorted crystal, and can be others in space group R-3c, with which the relaxation began.", "The remaining notes are on the crystal's structure and ground state.", "The crystal's relaxation began in space group R-3c with 22 atoms in the primitive cell, and didn't keep that symmetry.", "The magnetic order is undecided, since the lowest states are too close to rank with confidence.", "The gap depends on the order: in r²SCAN+U+rVV10 and on the same k-points, another state, with a net moment of 4.0 μB per formula unit, has a gap that is 0.09 eV narrower."]}, "run_times": {"this_property": ["r²SCAN+U+rVV10 single point, 6 runs (spin-polarised): from 47 s to 2.1 min (both of those: 44 atoms, 32 k-points) on 16 vCPUs (AMD EPYC), summing to 8.1 min."]}}